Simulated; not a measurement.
{"step": "SiClN(CH3)2* → N(CH3)2* + SiCl*", "face": "CoSi(100)", "about": "Part of a network of reactions for the thermal atomic layer deposition of CoSi on itself. The slab was cut from the crystal at rev-vdW-DF2's lattice (a = 4.419 Å), and is 7.5 Å thick, with its lowest 50% of atoms held and Co and Si outermost. In rev-vdW-DF2 it had the lowest surface energy, by only 1 to 3%, of 29 endings of 6 low-index faces that aren't polar, each in its smallest cell, at chemical potentials midway between those of the film's equilibria with its two neighbouring solids. In rev-vdW-DF2's tests of this slab with Cl, CO and an adatom, a finer k-mesh than the energies' moved an energy of adsorption by up to 0.008 eV (0.5%), a wider cell (where the site was the same) by 0.005 eV (0.3%), and more held layers by 0.01 eV (0.7%), where the percentages are of those energies' mean size. The clean slab has no moment in rev-vdW-DF2, but r²SCAN+rVV10 has a magnetic state that is 20 meV an atom lower, which isn't used.", "method": "Plane-wave PAW DFT in our DFT code. rev-vdW-DF2 made the structures and vibrations, from starts that learned potentials proposed, and r²SCAN+rVV10, optB88-vdW and RPBE are single points on those structures. optB88-vdW is close kin to rev-vdW-DF2, so their agreement shows little, and RPBE has no dispersion, so it binds large fragments too weakly. A star marks what is adsorbed. Each fragment is alone in its cell on a clean face, where a film that grows is crowded and rough. Energies are electronic, with no zero-point energy unless they say so. The slab is Co48Si48, with its lowest 48 atoms held, in a cell of 1.17 nm² by 25 Å, with a dipole correction. Its k-mesh is 2×2 shifted for structures and 3×3 for energies, which are extrapolated from a Gaussian smearing of 0.2 eV. Each energy had a search for lower electronic states. rev-vdW-DF2's also tested for a magnet, and the other methods have spin only where it found one. Wavenumbers are with the slab held still, so by the reduced mass the stretch of a bond to one of its atoms is too low, by up to about half where that atom is much the lighter. Reactants and products are each at their lowest found, and apart, from runs that aren't among those timed here. Atoms count as bonded within 1.22 times the sum of their covalent radii plus 0.1 Å, and hollows of different stacking aren't told apart.", "search": "The learned potential PET-MAD began 18 scans and 40 guesses with the bonds half made, and refined the lowest, which it also tried at 24 other places. Another learned potential climbed from 32 copies of the lowest tops. DFT tried 4 of the lowest paths, and a lower one may exist. Moves between sites and conformers are taken to be faster than the step. One calculator jumped between all these structures, which is the likely cause of any warning on its trajectory's energy.", "known_errors": ["Against 15 barriers of small molecules on Ru, Rh, Ir and NiAl, derived from measurements (three are those of functionals that match molecular beams, one of them RPBE), the mean absolute error was 0.41 eV (46% of the mean size) in rev-vdW-DF2, 0.50 (55%) in r²SCAN+rVV10, 0.35 (39%) in optB88-vdW and 0.16 (18%) in RPBE. On average rev-vdW-DF2 put the 7 from the gas 0.56 eV (77%) too low, the 5 splittings on the surface 0.29 eV (31%) too low and the 3 recombinations 0.28 eV (22%) too high. In rev-vdW-DF2, 29 differences between them of over 0.2 eV (0.87 on average) were 58% off, and 86% had the right sign. So rev-vdW-DF2 missed our pass mark (0.2 eV and 25%, with differences under 50% off and 85% right in sign). RPBE met it. Trends between faces are barely tested. No measured case had a halogen, a precursor or a large ligand, or was on Mo or a silicide.", "A random 162 steps were searched again on PET-MAD alone, about three times as hard and from another seed. In rev-vdW-DF2 its top was over 0.1 eV lower (about 14% of a typical barrier) in 24, and that much higher in 11. Only 10 of the lower ones were converged saddles that lead to the products, and those were at most 0.5 eV lower.", "As a test of the program alone, VASP made r²SCAN+rVV10 single points on the same structures for 1099 steps of smaller fragments without spin. Its barriers differed from our DFT code's by a mean 0.004 eV (0.6% of their mean size), and by at most 0.03."], "outcome": "The top is a saddle that was converged on DFT's forces, with a negative curvature along its mode. DFT relaxations from its two sides gave the structures before and after it. Those could stop at 0.05 eV/Å, so either may be a shelf and no true minimum.", "top_above_the_reactants_eV": {"rev-vdW-DF2": 0.92, "r²SCAN+rVV10": 1.26, "optB88-vdW": 0.81, "RPBE": 1.05, "range": "0.45 eV, 45% of their mean size (0.45 eV without RPBE)"}, "reaction_energy_eV": {"rev-vdW-DF2": 0.15, "r²SCAN+rVV10": 0.32, "optB88-vdW": 0.14, "RPBE": 0.18, "range": "0.18 eV, 91% of their mean size (0.18 eV without RPBE)", "signs": "agree"}, "rates": {"about": "By transition-state theory, at kT/h over the highest in free energy of the top and the two sides, with no tunnelling, diffusion or count of equivalent paths. Where two fragments meet, a constant is per site, and is to be multiplied by both coverages. The adsorbate's atoms vibrate harmonically on a rigid slab, with imaginary modes and those under 50 cm⁻¹ raised to that, which understates the entropy of what is loosely bound.", "°C": [200, 300, 400], "forward": {"rev-vdW-DF2_zero_point_change_to_the_top_eV": -0.05, "rev-vdW-DF2_prefactor_over_the_top_at_300_°C_per_s": "1.4e+13", "log10_rate_constant_per_s": {"rev-vdW-DF2": [3.9, 5.5, 6.7], "r²SCAN+rVV10": [0.2, 2.5, 4.2], "optB88-vdW": [5.1, 6.5, 7.6], "RPBE": [2.5, 4.4, 5.8], "range": [4.9, 4.0, 3.4], "range_without_RPBE": [4.9, 4.0, 3.4]}}, "backward": {"rev-vdW-DF2_zero_point_change_to_the_top_eV": -0.02, "rev-vdW-DF2_prefactor_over_the_top_at_300_°C_per_s": "7.1e+12", "log10_rate_constant_per_s": {"rev-vdW-DF2": [4.8, 6.3, 7.3], "r²SCAN+rVV10": [3.0, 4.8, 6.0], "optB88-vdW": [5.9, 7.2, 8.0], "RPBE": [3.8, 5.4, 6.6], "range": [2.9, 2.4, 2.0], "range_without_RPBE": [2.9, 2.4, 2.0]}}}, "in_rev-vdW-DF2": {"apart": {"SiClN(CH3)2*": "N to 1 Si; Si to 2 Co and 2 Si", "N(CH3)2*": "N to 1 Co and 1 Si", "SiCl*": "Si to 2 Co and 3 Si; Cl to 1 Co"}, "along_the_path": {"before": {"eV_against_the_top_on_the_structures_mesh": -0.57, "parting_N5–Si10_Å": 1.92, "bonded": "N to 1 Si; Si to 1 Co and 2 Si; Cl to 1 Co"}, "top": {"eV_against_the_top_on_the_structures_mesh": 0.0, "parting_N5–Si10_Å": 2.68, "bonded": "N to 1 Si; Si to 1 Co and 1 Si; Cl to 1 Co"}, "after": {"eV_against_the_top_on_the_structures_mesh": -0.42, "parting_N5–Si10_Å": 3.96, "bonded": "N to 1 Co and 1 Si; Si to 1 Co and 2 Si; Cl to 1 Co"}}, "at_the_top": {"bonds_to_the_slab_Å": {"N5–Si(s)": [1.83], "Si10–Co(s)": [2.16], "Si10–Si(s)": [2.77], "Cl11–Co(s)": [2.41]}, "own_bonds_Å": {"C1–N5": 1.48, "N5–C6": 1.47, "Si10–Cl11": 2.31}, "bader_charge_e": -0.5, "bader_charges_e": {"C1": 0.3, "N5": -1.35, "C6": 0.32, "Si10": 0.78, "Cl11": -0.65}, "work_function_eV": {"clean": 4.79, "with_it": 4.47}, "d_band_centre_of_the_bonded_atoms_when_clean_eV": -1.05, "largest_move_of_a_slab_atom_Å": 0.14, "wavenumbers_cm-1": "225i 81 94 103 131 156 168 191 221 237 257 277 289 311 483 899 1024 1071 1109 1124 1216 1381 1400 1413 1425 1429 1448 2897 2899 2951 2959 2986 3009", "structure_Å": "C1 0.00 0.00 2.64; H2 -0.56 0.94 2.78; H3 0.94 0.23 2.12; H4 0.22 -0.43 3.63; N5 -0.80 -0.95 1.84; C6 -2.00 -1.38 2.55; H7 -2.59 -2.06 1.93; H8 -1.72 -1.92 3.48; H9 -2.62 -0.51 2.83; Si10 1.05 -2.90 2.01; Cl11 -0.50 -4.60 2.18; Si(s) -0.33 -1.40 0.12; Co(s) 1.80 -2.44 0.03; Co(s) -1.27 -5.45 0.06"}}, "run_times": ["a search for a fragment's poses with the learned potential PET-MAD (107 atoms): 930 s on 16 vCPUs (AMD EPYC).", "a search for a step's saddles with the learned potential PET-MAD (107 atoms): 2,130 s on 16 vCPUs (AMD EPYC).", "rev-vdW-DF2 search for a saddle and its ends in our DFT code, with the learned potential PET-MAD choosing the steps, 2 runs (107 atoms): 698 to 1,353 s each on 16 vCPUs (AMD EPYC).", "rev-vdW-DF2 relaxation of a slab in our DFT code (96 atoms): 26 s on 16 vCPUs (AMD EPYC).", "rev-vdW-DF2 single point on a slab in our DFT code, with a search for lower electronic states, 3 runs (96 to 107 atoms): 18 to 570 s each on 16 vCPUs (AMD EPYC).", "r²SCAN+rVV10 single point on a slab in our DFT code, with a search for lower electronic states, 2 runs (96 to 107 atoms): 173 to 302 s each on 16 vCPUs (AMD EPYC).", "optB88-vdW single point on a slab in our DFT code, with a search for lower electronic states, 2 runs (96 to 107 atoms): 42 to 99 s each on 16 vCPUs (AMD EPYC).", "RPBE single point on a slab in our DFT code, with a search for lower electronic states, 2 runs (96 to 107 atoms): 36 to 93 s each on 16 vCPUs (AMD EPYC).", "searches for saddles and their ends with a learned potential, and not DFT (107 atoms): 11 s on one shared H100.", "rev-vdW-DF2 force constants of an adsorbate by finite differences in our DFT code, 2 runs (107 atoms): 604 to 770 s each on 16 vCPUs (AMD EPYC)."]}